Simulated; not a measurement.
{"formula": "AmSi2O2N2", "space_group": "P1", "property": "Bader charges", "method": {"name": "r²SCAN, with Bader's analysis of the density", "program": "our DFT code", "known_error": "In our tests on over 100 crystals, our DFT code's and VASP's mean charges of an element differed by 0.01 e in the median, and by about 0.3 e at most, in perchlorates, where our DFT code's match a calculation with all the electrons."}, "notes": ["A Bader charge is not an oxidation state: in a salt it's usually smaller, and in an alloy it also counts how the atoms share the space.", "Our own script averages the atoms' charges, and gives any maximum of the density on a bond between two like atoms of a non-metal or metalloid to those atoms.", "The values leave out spin–orbit coupling.", "The remaining notes are on the crystal's structure and ground state.", "Rough estimates, from structures that learned potentials relaxed, put some other structures of this formula higher, and DFT didn't calculate them.", "Nearly all the compounds of Am from which the hull is built are copies of like elements' compounds, so a missing competing phase is likelier than usual.", "A partly filled 5f shell has several states in r²SCAN, and a calculation can end in one that is up to 0.1 eV per atom above the lowest, with another gap and another ranking of the magnetic orders. In our tests against measurement, r²SCAN bound trivalent americium too weakly, by about 0.8 eV for each Am atom, and tetravalent by 0.4. So it can make americium divalent where it really isn't.", "The ground state's moments on americium are the spins alone, without the orbital moments that spin–orbit coupling brings. In trivalent americium, the usual kind, the orbital moment cancels the spin, so americium may really have no moment.", "r²SCAN puts the filled 5f levels of americium too high and the empty ones too low, so the real gap may be much wider than r²SCAN's.", "With spin–orbit coupling a gap in r²SCAN is usually too narrow, so it needn't be nearer the real one than the gap without.", "r²SCAN can choose the wrong magnetic order, or give one to a crystal that really has none."], "caution": "The crystal's structure or ground state is in some doubt; see the notes after the results.", "values": {"mean_charges_e": {"Am": 1.58, "Si": 3.23, "O": -1.6, "N": -2.42}, "mean_basin_volumes_Å3": {"Am": 22.1, "Si": 3.0, "O": 15.3, "N": 16.0}}, "structure": {"cell": {"a": 7.104, "b": 7.302, "c": 7.253, "alpha": 88.71, "beta": 84.77, "gamma": 75.97}, "sites": [["Am", "1a", 0, 0, 0], ["Am", "1a", 0.0152, 0.0102, 0.5091], ["Am", "1a", 0.5213, 0.8995, 0.7472], ["Am", "1a", 0.5345, 0.9108, 0.2582], ["Si", "1a", 0.1473, 0.3575, 0.1837], ["Si", "1a", 0.2308, 0.3549, 0.7724], ["Si", "1a", 0.3507, 0.552, 0.4373], ["Si", "1a", 0.4349, 0.5556, 0.0235], ["Si", "1a", 0.6494, 0.3481, 0.6853], ["Si", "1a", 0.7398, 0.3527, 0.2733], ["Si", "1a", 0.8442, 0.5615, 0.9309], ["Si", "1a", 0.9327, 0.562, 0.5217], ["O", "1a", 0.2018, 0.1387, 0.2473], ["O", "1a", 0.2012, 0.1424, 0.7586], ["O", "1a", 0.3326, 0.7663, 0.5053], ["O", "1a", 0.3311, 0.7784, 0.0169], ["O", "1a", 0.7329, 0.1345, 0.7545], ["O", "1a", 0.751, 0.1296, 0.2627], ["O", "1a", 0.782, 0.7797, 0.9961], ["O", "1a", 0.8009, 0.7741, 0.5026], ["N", "1a", 0.0158, 0.5213, 0.7413], ["N", "1a", 0.138, 0.5146, 0.364], ["N", "1a", 0.2926, 0.4016, 0.991], ["N", "1a", 0.4171, 0.3894, 0.6131], ["N", "1a", 0.5193, 0.506, 0.2426], ["N", "1a", 0.6348, 0.5131, 0.8583], ["N", "1a", 0.7999, 0.3947, 0.4934], ["N", "1a", 0.9144, 0.4035, 0.1092]], "relaxed_in": "r²SCAN", "starting_structure": "a guess, made by putting other elements into another crystal's structure, with its cell estimated from like compounds, by learned potentials and a fit to DFT's volumes"}, "ground_state": {"method": "r²SCAN", "program": "our DFT code", "energy_above_hull_meV_per_atom": 0, "magnetic_order": "ferromagnetic", "kind_of_order_is_decided_in_this_method": false}, "notes_on_the_results": {"notes": ["The remaining notes are on the crystal's structure and ground state.", "The magnetic order is undecided, since the lowest states are too close to rank with confidence.", "The gap depends on the order: in r²SCAN and on the same k-points, another state, with opposed spins and no net moment, has a gap that is 0.13 eV wider."]}, "run_times": {"this_property": ["Our DFT code, r²SCAN single point with Bader charges (28 atoms, 120 k-points, spin-polarised): 95 s on 16 vCPUs (AMD EPYC)."]}}